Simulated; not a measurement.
{"material": "Al0.75Sc0.25N with Mg on 8.33% of the cation sites and Hf on 8.33% of the cation sites, stress-free", "series": ["Wurtzites with 4 Mg on cation sites and 4 Hf on cation sites, in a cell of 48 formula units, stress-free: the host changes", "Al0.75Sc0.25N with 4 Mg on cation sites and 4 X on cation sites, in a cell of 48 formula units, stress-free: the element X changes", "Al0.75Sc0.25N with n Mg on cation sites and n Hf on cation sites, in a cell of 48 formula units, stress-free: the number n changes", "Al0.75Sc0.25N with 4 X on cation sites and 4 Hf on cation sites, in a cell of 48 formula units, stress-free: the element X changes"], "method": "Plane-wave PAW DFT in our DFT code, with static nuclei, in a neutral periodic cell of 48 formula units, Al28Sc12Hf4Mg4N48. Structures were searched with the learned potential PET-MAD, which also proposed the steps, and relaxed on r²SCAN+rVV10's forces at the k-point (¼, ¼, ¼). Values in r²SCAN, PBEsol and LDA are each relaxed again in that functional, on its own lattice, and HSE06's are single points on the r²SCAN+rVV10 structures. Energies, gaps and charges are taken on four k-points that include Γ, after a search for lower electronic states, which also tries spin in the main method, and in the others if the gap is narrow. A gap is between the last filled and the first empty level there, a defect's included. The smooth cutoff is centred at 570 eV, or 510 eV in HSE06. The cell's size and c/a are free, and it keeps its hexagonal shape. The cations are in one fixed quasi-random arrangement. Coordinations are Hoppe's effective ones, with their weighted bond lengths. The dopants' and vacancies' sites aren't searched again in the reversed state, so it can differ in energy. Uniform reversal is a climbing elastic band on which the columns of atoms along c are held in step. The atoms are otherwise free. A barrier is its top over the starting state. That top wasn't tested for a second unstable direction, so a lower way may lie beside it. The polarisation is half the charge that a reversal moves along c, by Berry phases. Those phases, and the images' and the reversed state's energies, are at (¼, ¼, ¼). The steepest slope is the field along c at which the band's own path would run downhill throughout. Nothing is relaxed in a field, so it only estimates the intrinsic coercive field. Real films switch by nuclei and moving walls, at lower fields. The free path holds no atoms, and its barrier depends on the cell's size. It was searched with PET-MAD, on which its way between the saddles rests. The other methods have only the saddle that is highest in the main one.", "known_errors": ["The checks against measurements give mean differences, for r²SCAN+rVV10 unless another method is named. Our marks were set beforehand. A value's is in brackets, and changes between compositions or stresses have to be within 50% of their size, with 80% going the right way.", "The polarisation, against the remanent one of AlScN, AlBN, AlYN, AlGdN, GaScN and ZnMgO films: 7% off on 15 values (mark 10%); the changes are 37% off; 6 of 6 go the right way. This met our marks.", "The steepest slope of a uniform reversal's energy against its polarisation, in stress-free cells, against alloy films' coercive fields: 4.0 times as large on 9 values (mark 50%). This missed our marks. In clamped AlScN it's 6 times. Films switch by nuclei and moving walls.", "That slope's relative changes, against those of coercive fields: the changes are 39% off; 12 of 14 go the right way. This met our marks.", "Barriers have no measured values. Other dopants weren't checked, nor the effects of vacancies.", "VASP's r²SCAN+rVV10 differs by 1% on 6 barriers (of 228 meV per formula unit on average).", "In undoped crystals, on 24 barriers (of 409 meV per formula unit on average), the differences from the RPA are 3% for r²SCAN+rVV10, 4% for r²SCAN, 8% for PBEsol, 4% for LDA and 2% for HSE06.", "The free path is searched twice, the second time harder, and the lower sound one is kept. ", "Our DFT code warns that the Berry phases' mesh is coarse, but 2×2×4 k-points changed 7 polarisations by 0.2% at most.", "Another quasi-random arrangement of the dopants changed 12 uniform barriers by 4% on average, and 19 meV per formula unit at most."], "starting_state": {"r²SCAN+rVV10": {"a_A": 3.297, "c_A": 4.991, "c_over_a": 1.514, "mean_u": 0.3982, "least_and_most_buckling_of_a_column_A": [0.31, 0.63], "volume_per_cation_site_A3": 23.5, "by_element": {"Al": {"coordination": 3.9, "bond_A": 1.905, "bader_charge_e": 2.49}, "Hf": {"coordination": 4.0, "bond_A": 2.04, "bader_charge_e": 2.32}, "Sc": {"coordination": 4.0, "bond_A": 2.084, "bader_charge_e": 1.89}, "Mg": {"coordination": 3.9, "bond_A": 2.072, "bader_charge_e": 1.7}, "N": {"coordination": 3.8, "bond_A": 1.957, "bader_charge_e": -2.26}}}, "gap_eV": {"r²SCAN+rVV10": 2.78, "HSE06": 3.6}}, "uniform_reversal": {"by the layered hexagonal structure": {"motion": "Each buckled layer flattens, and buckles the other way.", "barrier_meV_per_formula_unit": {"r²SCAN+rVV10": 52.0, "r²SCAN": 61.1, "PBEsol": 28.1, "LDA": 21.8, "HSE06": 50.6}, "polarisation_uC_per_cm2": {"r²SCAN+rVV10": 104.5, "r²SCAN": 105.9, "PBEsol": 101.3, "LDA": 100.3}, "steepest_slope_as_a_field_there_and_back_MV_per_cm": {"r²SCAN+rVV10": [9.1, 7.8], "r²SCAN": [10.1, 9.0], "PBEsol": [5.9, 4.8], "LDA": [5.0, 3.8]}, "reversed_state's_energy_meV_per_formula_unit": {"r²SCAN+rVV10": 5.8, "r²SCAN": 5.9, "PBEsol": 5.2, "LDA": 5.0}, "r²SCAN+rVV10": {"anions'_mean_travel_against_the_cations_A": 1.012, "effective_charge_of_an_anion_over_that_travel_e": -3.03, "images": {"charge_switched_uC_per_cm2": [0.0, 7.4, 16.7, 28.8, 45.4, 66.3, 104.6, 141.2, 162.1, 179.1, 191.7, 201.4, 209.1], "energy_meV_per_formula_unit": [0.0, 4.6, 16.4, 31.9, 46.1, 51.4, 46.7, 51.5, 46.8, 34.3, 20.5, 10.0, 5.8], "largest_force_left_eV_per_A": 0.06}}, "top": {"r²SCAN+rVV10": {"a_A": 3.427, "c_A": 4.43, "c_over_a": 1.293, "mean_u": 0.5329, "least_and_most_buckling_of_a_column_A": [-0.18, -0.09], "volume_per_cation_site_A3": 22.53, "by_element": {"Al": {"coordination": 4.1, "bond_A": 1.947, "bader_charge_e": 2.5}, "Hf": {"coordination": 4.6, "bond_A": 2.081, "bader_charge_e": 2.35}, "Sc": {"coordination": 4.7, "bond_A": 2.111, "bader_charge_e": 1.89}, "Mg": {"coordination": 4.6, "bond_A": 2.108, "bader_charge_e": 1.7}, "N": {"coordination": 4.2, "bond_A": 2.001, "bader_charge_e": -2.27}}}, "gap_eV": {"r²SCAN+rVV10": 1.99, "HSE06": 2.76}}}}, "lowest_free_path_found": {"search": "PET-MAD relaxed 10 paths, towards 1 reversed state. The one that was kept, by its r²SCAN+rVV10 top, began as the route by the layered hexagonal structure, taken as a moving front. It has 4 high summits in PET-MAD, of which r²SCAN+rVV10 refined 1.", "barrier_meV_per_formula_unit": {"r²SCAN+rVV10": 45.0, "r²SCAN": 54.4, "PBEsol": 16.6, "HSE06": 43.3}, "r²SCAN+rVV10": {"barrier_eV_per_cell": 2.16, "barrier_over_the_lowest_uniform_one": 0.87, "columns_at_the_top": {"under a fifth of the way": 0, "on their way": 24, "over four fifths of the way": 0}}, "top": {"r²SCAN+rVV10": {"a_A": 3.444, "c_A": 4.365, "c_over_a": 1.267, "mean_u": 0.5032, "least_and_most_buckling_of_a_column_A": [-0.19, 0.16], "volume_per_cation_site_A3": 22.42, "by_element": {"Al": {"coordination": 4.3, "bond_A": 1.959, "bader_charge_e": 2.51}, "Hf": {"coordination": 4.7, "bond_A": 2.084, "bader_charge_e": 2.35}, "Sc": {"coordination": 4.8, "bond_A": 2.118, "bader_charge_e": 1.89}, "Mg": {"coordination": 4.8, "bond_A": 2.124, "bader_charge_e": 1.7}, "N": {"coordination": 4.4, "bond_A": 2.015, "bader_charge_e": -2.27}}}, "gap_eV": {"r²SCAN+rVV10": 1.91, "HSE06": 2.69}}}, "changes": {"from": "AlN with Sc on 25% of the cation sites, stress-free", "the barrier to uniform reversal by the layered hexagonal structure, in meV per formula unit": {"r²SCAN+rVV10": -65.4, "r²SCAN": -65.7, "PBEsol": -57.3, "LDA": -58.0, "HSE06": -64.7, "methods_agree_on_the_sign": "yes"}, "the barrier on the lowest free path found, in meV per formula unit": {"r²SCAN+rVV10": -30.2, "r²SCAN": -18.8, "PBEsol": -54.8, "HSE06": -29.0, "methods_agree_on_the_sign": "yes among these, but there is no value in LDA"}, "the polarisation that reverses by the layered hexagonal structure, in μC/cm²": {"r²SCAN+rVV10": -12.4, "r²SCAN": -11.4, "PBEsol": -14.3, "LDA": -16.3, "methods_agree_on_the_sign": "yes"}}, "r²SCAN+rVV10_structure_at_the_top_by_the_layered_hexagonal_structure": {"cell_A": [[10.282, 0.0, 0.0], [0.0, 11.872, 0.0], [0.0, 0.0, 8.861]], "fractional_positions": {"Al": "0.9959 0.9987 0.9668; 0.1585 0.2461 0.9648; 0.9974 0.1596 0.2055; 0.1688 0.4129 0.2024; 0.9970 0.9987 0.4616; 0.9928 0.1565 0.7232; 0.9960 0.5048 0.9886; 0.1602 0.9234 0.2178; 0.0013 0.5055 0.4437; 0.1604 0.7542 0.4570; 0.9978 0.6761 0.7084; 0.1573 0.9180 0.7113; 0.3318 0.1680 0.2076; 0.4964 0.4117 0.2076; 0.5077 0.2511 0.4573; 0.3378 0.5019 0.9673; 0.5018 0.7537 0.9738; 0.5039 0.9216 0.2209; 0.4988 0.7520 0.4562; 0.5044 0.9198 0.7080; 0.8386 0.2427 0.9677; 0.6726 0.1596 0.2286; 0.8332 0.2425 0.4625; 0.6712 0.1583 0.7011; 0.8372 0.7564 0.9774; 0.8352 0.9202 0.2310; 0.6638 0.4967 0.4524; 0.8378 0.9207 0.6968", "Hf": "0.1597 0.2482 0.4655; 0.1577 0.4227 0.7347; 0.8377 0.4127 0.7202; 0.6721 0.6752 0.7206", "Sc": "0.1529 0.7527 0.9756; 0.3291 0.9946 0.9712; 0.5098 0.2463 0.9805; 0.3327 0.9957 0.4664; 0.3371 0.1650 0.7265; 0.5068 0.4112 0.7258; 0.3317 0.6699 0.2171; 0.3365 0.4992 0.4658; 0.3300 0.6801 0.7179; 0.6754 0.9956 0.9721; 0.8351 0.4056 0.2151; 0.6681 0.6718 0.2155", "Mg": "0.9975 0.6721 0.2239; 0.6691 0.9983 0.4637; 0.6682 0.5018 0.9818; 0.8388 0.7530 0.4562", "N": "0.0014 0.0048 0.2333; 0.1614 0.2484 0.2266; 0.9913 0.1594 0.4888; 0.1521 0.4189 0.4871; 0.9988 0.0000 0.7342; 0.1486 0.2469 0.7362; 0.9995 0.1639 0.9791; 0.1656 0.4155 0.9795; 0.0134 0.4935 0.2251; 0.1667 0.7655 0.2339; 0.0108 0.6596 0.4852; 0.1532 0.9152 0.4813; 0.9952 0.5167 0.7451; 0.1527 0.7603 0.7305; 0.9851 0.6610 0.9813; 0.1520 0.9246 0.9871; 0.3309 0.0065 0.2299; 0.4983 0.2463 0.2324; 0.3409 0.1781 0.4820; 0.5109 0.4100 0.4821; 0.3310 0.9899 0.7285; 0.5173 0.2382 0.7351; 0.3203 0.1738 0.9827; 0.4909 0.4191 0.9839; 0.3305 0.4848 0.2293; 0.4981 0.7632 0.2314; 0.3319 0.6770 0.4790; 0.5004 0.9071 0.4806; 0.3316 0.5015 0.7364; 0.5036 0.7644 0.7387; 0.3407 0.6629 0.9802; 0.4994 0.9095 0.9893; 0.6664 0.9999 0.2307; 0.8398 0.2337 0.2393; 0.6680 0.1762 0.4732; 0.8387 0.4161 0.4798; 0.6696 0.9990 0.7275; 0.8329 0.2354 0.7297; 0.6851 0.1693 0.9967; 0.8493 0.4034 0.9796; 0.6566 0.4896 0.2324; 0.8313 0.7626 0.2265; 0.6525 0.6577 0.4825; 0.8442 0.9228 0.4772; 0.6749 0.5015 0.7353; 0.8432 0.7622 0.7382; 0.6673 0.6793 0.9773; 0.8477 0.9142 0.9906"}}, "notes_on_the_results": {"doubts": ["In LDA no saddle was found near the free path's top, so it has no value there."]}, "run_times": ["one route's r²SCAN+rVV10 relaxations and elastic bands in our DFT code, with starts and steps from PET-MAD (96 atoms): 684 s on 8 vCPUs (AMD EPYC 9755).", "a search for paths with PET-MAD, and its r²SCAN+rVV10 saddles in our DFT code, 2 runs (96 atoms): 2,141 to 5,004 s each on 16 vCPUs (Intel Xeon 6975P-C).", "r²SCAN+rVV10 single points in our DFT code, with a search for lower electronic states and Bader charges (96 atoms): 809 s on 8 vCPUs (AMD EPYC 9755).", "the phases, bands and saddle relaxed again in r²SCAN, in our DFT code, with steps from PET-MAD (96 atoms): 530 s on 8 vCPUs (AMD EPYC 9755).", "r²SCAN single points in our DFT code, with a search for lower electronic states (96 atoms): 352 s on 8 vCPUs (AMD EPYC 9755).", "the phases, bands and saddle relaxed again in PBEsol, in our DFT code, with steps from PET-MAD (96 atoms): 534 s on 8 vCPUs (AMD EPYC 9755).", "PBEsol single points in our DFT code, with a search for lower electronic states (96 atoms): 107 s on 8 vCPUs (AMD EPYC 9755).", "the phases, bands and saddle relaxed again in LDA, in our DFT code, with steps from PET-MAD (96 atoms): 644 s on 8 vCPUs (AMD EPYC 9755).", "LDA single points in our DFT code, with a search for lower electronic states (96 atoms): 103 s on 8 vCPUs (AMD EPYC 9755).", "HSE06 single points in our DFT code, with a search for lower electronic states (96 atoms): 43 s on one H100.", "r²SCAN+rVV10 single points in our DFT code, with a search for lower electronic states and Berry phases (96 atoms): 478 s on 8 vCPUs (AMD EPYC 9755).", "r²SCAN single points in our DFT code, with a search for lower electronic states and Berry phases (96 atoms): 523 s on 8 vCPUs (AMD EPYC 9755).", "PBEsol single points in our DFT code, with a search for lower electronic states and Berry phases (96 atoms): 118 s on 8 vCPUs (AMD EPYC 9755).", "LDA single points in our DFT code, with a search for lower electronic states and Berry phases (96 atoms): 127 s on 8 vCPUs (AMD EPYC 9755)."]}